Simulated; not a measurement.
{"what": "Modifying a surface, as before an etch: added F, on bare GaAs(110)", "coverage": "8 F atoms in the cell, which is 5.9 per nm², or 4/3 for each (1×1) cell of the unreconstructed face", "series": "The coverage changes, through 2, 4, 6, 8, 12, 16, 18, 24 and 30 in the cell.", "method": "Plane-wave PAW DFT in our DFT code, with a smooth cutoff centred on 570 eV, a Γ-centred 3×3 mesh, a dipole correction, and Gaussian smearing of 0.02 eV, extrapolated to zero. Slabs and gases were relaxed in r²SCAN+rVV10. RPBE, rev-vdW-DF2 and HSE06 are single points on the r²SCAN+rVV10 structures and lattice, and of those only rev-vdW-DF2 has dispersion. The cell keeps the untreated lattice, so a modified layer can be strained. Energies have no zero-point, thermal or spin–orbit terms, and none is a barrier. Each slab's energy had a search for lower electronic states, spin-polarised ones included (a lighter one in HSE06). Each gas is the lowest of a few shapes, in each functional's own lowest spin, which needn't be the measured ground state.", "starting_surface": "Ga₃₀As₃₀, over 135.3 Å². The slab was cut from the bulk crystal, with 5 atomic layers and a bare, relaxed back. The lowest 2 are held.", "search": "Basin hopping with short anneals, on the learned potentials PET-MAD-XS and PET-MAD-S (1.6), which have no spin, tried 6,499 structures, with the added atoms on the surface, in its bonds and beneath it. From the lowest, 400 more were tried on another learned potential. The lowest structures on like materials, at a lower coverage (repeated at other sites), at a neighbouring coverage (after a further search) and with other added elements were also tried here, first on a learned potential. The structure shown was missed by this coverage's own search, and made from the lowest with another element in the added one's place. The surface's own atoms could move, but none was added or lost. A structure didn't count if a molecule had come off, if two like added atoms had bonded, if one lay among the held atoms, or if it stood over 6 Å above the starting top. DFT calculated 21 of them and relaxed 18, with PET-MAD-S choosing the optimiser's steps. The lowest in this cell needn't be the real surface's form, nor one that it can reach.", "known_errors": "This kind's check against measurements passed for structures, and missed for energies and levels. In r²SCAN+rVV10, 25 bond lengths of adatoms on metals, Si and Ge were off by a mean 1.3% (0.03 Å), and the commonest site was right in all 30 layers, though for I on Ni(100) the lowest structure was a rebuilt one, and not the measured overlayer. It overbound H, O, Cl and I on metals by a mean 12% of the bond to the free atom (0.41 eV in 14 cases, against a mark of 8%), and by 28% in the four with a halogen. On those 14, rev-vdW-DF2 erred by 12% and RPBE by 5%. They take the lowest calculated coverage, which can be below the measured one. In r²SCAN+rVV10, eight changes of a work function, ionisation energy or electron affinity were off by a mean 38% (0.51 eV, against a mark of 25%), and 11 of 12 measured signs were right. The largest error was 87% (2.6 eV), for O on diamond, where the search found a rebuilt layer that the real surface needn't have. No binding energy was checked on a semiconductor. Against nine measured enthalpies of reactions among main-group gases, the bare electronic energies were off by a mean 2% (0.16 eV) in r²SCAN+rVV10, 8% in RPBE, 5% in rev-vdW-DF2 and 2% in HSE06. Against four of tungsten's fluorides, which also lack spin–orbit coupling, r²SCAN+rVV10 overbound by a mean 7% (0.9 eV). Removal energies haven't been checked against measurements, and aren't etch rates. They can jump by several eV between coverages, with how well the hole heals. Of about 1,600 whose remaining atoms another calculation also reached, a fifth were over 10% lower with the rest in its lowest known form. RPBE's removal energies can be far below the others'. In one test each on Si, TiN and HfO₂, relaxing the slabs in RPBE at its own volume raised them by 1, 5 and 19% (up to 0.65 eV), which closed under a fifth of that difference. A second search, twice as hard and from another seed, ended over 0.05 eV a cell above or below the first in 3 of 78 plain overlayers, and in 33 of 76 rebuilt layers. Those 33 differed by a median 3% of the mean reaction energy (0.04 eV), and four by over 10%. On the same structures and one k-point, VASP differed from our DFT code by a mean 0.7% in both 173 reaction energies (0.01 eV) and 100 removal energies (0.03 eV). Lower structures can still have been missed. A rebuilt layer's shift of levels depends on the structure that its search ended in, which all the methods share. In 76 such layers a second search moved it by a mean 22% (0.24 eV) in r²SCAN+rVV10, and by up to 2 eV, with a change of sign. It moved 78 plain overlayers' shifts by a mean 4%, and seven of those by 0.05 to 0.5 eV.", "lowest_structure_in_r²SCAN+rVV10": "Back bonds broken in the cell: 8. Added atoms that lie beneath a neighbour: 0. Atoms other than H, N, O, S and halogens that lie over 1.2 Å from the starting places that they best match: 2 As (up to 2.9 Å) and 2 Ga (up to 3.4 Å; 2 lifted by over 1.5 Å, and at most 1.7). New bonds among the surface's own atoms: 4 As–As and 2 As–Ga.", "reaction_energies_eV (negative is downhill)": [{"reaction": "1/2 F₂(g) → F(surface)", "mean_from_the_starting_surface": {"r²SCAN+rVV10": -3.61, "RPBE": -3.21, "rev-vdW-DF2": -3.41, "HSE06": -3.46}, "methods_on_its_sign": "they agree", "mean_from_6_to_8_in_the_cell": {"r²SCAN+rVV10": -3.68, "RPBE": -3.25, "rev-vdW-DF2": -3.46, "HSE06": -3.53}}, {"reaction": "F(g) → F(surface)", "mean_from_the_starting_surface": {"r²SCAN+rVV10": -4.47, "RPBE": -4.19, "rev-vdW-DF2": -4.59, "HSE06": -4.23}, "methods_on_its_sign": "they agree"}, {"reaction": "HF(g) → F(surface) + 1/2 H₂(g)", "mean_from_the_starting_surface": {"r²SCAN+rVV10": -0.8, "RPBE": -0.51, "rev-vdW-DF2": -0.7, "HSE06": -0.55}, "methods_on_its_sign": "they agree"}], "taking_off_an_atom": {"about": "The energy to take one atom of the surface into the gas, alone or with ligands from within 5 Å. PET-MAD-S ranked up to 12 unlike atoms that have enough within that reach, mostly with only their own and the nearest others, and DFT relaxed what the easiest of those left behind. That had no further search, so each value is an upper bound on its reaction's energy in this cell. A lone atom was taken from a modified site. Bonds and moves are net changes, since a like atom can drop into the hole. Only these products were tried.", "from_this_surface": [{"leaves_as": "GaF(g)", "its_unpaired_electrons_in_r²SCAN+rVV10": 0, "energy_eV": {"r²SCAN+rVV10": 2.68, "RPBE": 1.4, "rev-vdW-DF2": 1.91, "HSE06": 2.23}, "methods_on_the_sign": "they agree", "bonds_cut": {"As–Ga": 2, "Ga–F": 1}, "net_bonds_gained_by_the_rest": {"As–As": 1}, "its_ligands": "It had 1 of its 1 ligand already.", "atoms_tried": 5, "largest_move_of_the_rest_Å": 1.32}, {"leaves_as": "GaF₃(g)", "its_unpaired_electrons_in_r²SCAN+rVV10": 0, "energy_eV": {"r²SCAN+rVV10": 4.71, "RPBE": 3.33, "rev-vdW-DF2": 4.05, "HSE06": 4.18}, "methods_on_the_sign": "they agree", "bonds_cut": {"As–Ga": 2, "Ga–F": 2}, "its_ligands": "It had 2 of its 3 ligands, and took 1 from other atoms.", "atoms_tried": 4, "largest_move_of_the_rest_Å": 0.53, "with_the_rest_in_its_lowest_known_form": {"about": "Another calculation reached a lower structure of the remaining atoms, by taking GaF₃ off the surface with added F (8 in the cell), in another structure of that surface. Getting there from this one may take several hops, which weren't calculated.", "energy_eV": {"r²SCAN+rVV10": 3.43, "RPBE": 2.55, "rev-vdW-DF2": 3.04, "HSE06": 2.98}}}, {"leaves_as": "AsF₃(g)", "its_unpaired_electrons_in_r²SCAN+rVV10": 0, "energy_eV": {"r²SCAN+rVV10": 4.57, "RPBE": 3.0, "rev-vdW-DF2": 3.62, "HSE06": 3.93}, "methods_on_the_sign": "they agree", "bonds_cut": {"As–Ga": 1, "As–As": 2, "Ga–F": 4}, "its_ligands": "It had none of its 3 ligands, and took 3 from other atoms.", "atoms_tried": 4, "largest_move_of_the_rest_Å": 0.97, "with_the_rest_in_its_lowest_known_form": {"about": "Another calculation reached a lower structure of the remaining atoms, by taking AsF₃ off the surface with added F (8 in the cell), in another structure of that surface. Getting there from this one may take several hops, which weren't calculated.", "energy_eV": {"r²SCAN+rVV10": 4.13, "RPBE": 2.84, "rev-vdW-DF2": 3.32, "HSE06": 3.61}}}], "from_the_starting_surface": [{"leaves_as": "Ga(g)", "its_unpaired_electrons_in_r²SCAN+rVV10": 1, "energy_eV": {"r²SCAN+rVV10": 5.01, "RPBE": 3.89, "rev-vdW-DF2": 4.36, "HSE06": 4.7}, "methods_on_the_sign": "they agree", "bonds_cut": {"As–Ga": 3}, "net_bonds_gained_by_the_rest": {"As–As": 1}, "atoms_tried": 2, "largest_move_of_the_rest_Å": 1.27}]}, "the_modified_layer": {"about": "All in r²SCAN+rVV10, as means over each group. For the surface's own atoms, two numbers are the values before and after the modification. Bonds are judged by distance. A back bond joins two of the starting surface's atoms, other than H and terminal groups, and counts as broken once it's 25% longer or another atom has gone into it. ICOHP (more negative for a stronger covalent bond, and not a bond energy) and the bond order ICOBI come from our DFT code's own, still provisional projection, and compare only between bonds of the same elements. Bader's charges are left out where their basins are in doubt. Löwdin's depend on the projection, and show only trends.", "added_atoms": [{"atoms": "4 F, bonded to 2 Ga", "height_over_those_Å": 0.49, "Bader_charge_e": -0.78, "Löwdin_charge_e": -0.44, "F–Ga": {"length_Å": 1.956, "range_Å": [1.92, 2.0], "ICOHP_eV": -4.14, "ICOBI": 0.4}}, {"atoms": "4 F, bonded to 1 Ga", "height_over_those_Å": 1.48, "Bader_charge_e": -0.73, "Löwdin_charge_e": -0.49, "F–Ga": {"length_Å": 1.749, "ICOHP_eV": -6.89, "ICOBI": 0.7}}], "lowest_and_highest_added_atom_over_the_starting_top_Å": [-0.99, 2.7], "mean_distance_to_the_nearest_like_added_atom_Å": {"F": 2.81}, "the_surface's_atoms": [{"atoms": "4 Ga, bonded to 1 F of the added atoms", "rise_Å": 0.08, "Bader_charge_e": [0.7, 1.01], "change_of_Löwdin_charge_e": 0.25, "back_bonds_an_atom": {"before": 3.5, "kept": 3.0, "broken": 0.5}, "kept_back_bonds": {"to": "As", "length_Å": [2.438, 2.454], "ICOHP_eV": [-5.17, -5.08], "ICOBI": [0.862, 0.826]}}, {"atoms": "2 Ga, bonded to 2 F of the added atoms", "rise_Å": 0.27, "Bader_charge_e": [0.68, 1.33], "change_of_Löwdin_charge_e": 0.52, "back_bonds_an_atom": {"before": 3.0, "kept": 2.0, "broken": 1.0}, "kept_back_bonds": {"to": "As", "length_Å": [2.415, 2.435], "ICOHP_eV": [-5.4, -5.19], "ICOBI": [0.914, 0.822]}}, {"atoms": "2 lifted Ga, bonded to 2 F of the added atoms", "rise_Å": 1.65, "Bader_charge_e": [0.68, 1.36], "change_of_Löwdin_charge_e": 0.56, "back_bonds_an_atom": {"before": 3.0, "kept": 1.0, "broken": 2.0, "new": {"As": 1.0}}, "kept_back_bonds": {"to": "As", "length_Å": [2.417, 2.518], "ICOHP_eV": [-5.55, -4.8], "ICOBI": [0.987, 0.839]}}], "broken_back_bonds_in_the_cell": 8}, "levels_eV": {"about": "The edges are the highest filled and lowest empty levels on the mesh, from the vacuum over the top face. The whole slab's are often states of its untreated back, so the upper half's take only levels with a third or more of their weight above about the starting slab's middle, and can jump by 1 eV or more as a level crosses that share. They are a thin slab's, which may be surface states, and aren't the bulk's ionisation energy or electron affinity.", "edges": {"r²SCAN+rVV10": {"before": {"whole_slab": [-5.17, -4.08], "upper_half": [-5.17, -4.08]}, "after": {"whole_slab": [-6.85, -5.57], "upper_half": [-6.85, -5.42]}}, "HSE06": {"before": {"whole_slab": [-5.33, -3.91], "upper_half": [-5.33, -3.91]}, "after": {"whole_slab": [-7.09, -5.46], "upper_half": [-7.09, -5.26]}}}, "rise_of_the_vacuum_level_over_the_held_atoms'_potential": {"r²SCAN+rVV10": 1.62, "RPBE": 1.6, "rev-vdW-DF2": 1.61, "HSE06": 1.71}}, "other_structures": {"others_that_r²SCAN+rVV10_relaxed_to_within_0.01_to_0.2_eV_a_cell": 0, "some_with_other_sites_or_bonds (which needn't be the next lowest)": [{"r²SCAN+rVV10_energy_above_this_one_eV_a_cell": 0.66, "added_atoms": "3 F bonded to 1 Ga; 3 F bonded to 2 Ga, with at least one of those over 0.6 Å above it; 2 F bonded to 2 Ga. Broken bonds of the surface's own: 8. New ones: 4."}, {"r²SCAN+rVV10_energy_above_this_one_eV_a_cell": 0.71, "added_atoms": "4 F bonded to 2 Ga, with at least one of those over 0.6 Å above it; 2 F bonded to 1 Ga; 2 F bonded to 2 Ga. Broken bonds of the surface's own: 8. New ones: 4."}]}, "structure": {"about": "Relaxed in r²SCAN+rVV10, in Cartesian Å, and without its 36 deepest atoms.", "cell": [[11.98, 0.0, 0.0], [0.0, 11.295, 0.0], [0.0, 0.0, 28.0]], "added": ["F 1.63 3.39 13.16", "F 1.62 9.04 13.16", "F 3.58 10.10 11.38", "F 3.58 4.45 11.38", "F 8.98 5.20 11.31", "F 8.98 10.85 11.31", "F 9.43 1.58 9.47", "F 9.43 7.23 9.47"], "others": ["Ga 1.81 3.66 11.45", "Ga 1.81 9.30 11.45", "As 6.05 1.63 10.56", "As 6.05 7.28 10.56", "As 0.27 5.41 10.49", "As 0.27 11.05 10.49", "As 2.09 1.45 10.19", "As 2.09 7.10 10.19", "Ga 4.18 0.14 10.10", "Ga 4.18 5.79 10.10", "Ga 8.00 5.96 10.06", "Ga 8.00 0.31 10.06", "Ga 5.97 2.74 8.37", "Ga 5.97 8.39 8.37", "As 0.03 4.20 8.32", "As 0.03 9.85 8.32", "As 7.91 4.30 8.25", "As 7.91 9.95 8.25", "As 4.00 9.86 8.22", "As 4.00 4.21 8.22", "Ga 9.87 2.91 8.16", "Ga 9.87 8.56 8.16", "Ga 2.01 2.75 8.13", "Ga 2.01 8.40 8.13"]}, "run_times": ["r²SCAN+rVV10 relaxation of the starting surface in our DFT code, with other functionals' single points (60 atoms): 781 s on 16 vCPUs (AMD EPYC).", "r²SCAN+rVV10 relaxations of a gas in our DFT code, with other functionals' single points, 8 runs (1 to 4 atoms): 29 to 1,851 s each on 8 vCPUs (AMD EPYC, Intel Xeon).", "relaxations with the treatment undone, on the learned potential PET-MAD-S (1.6): 21 s on 16 vCPUs (AMD EPYC 9755).", "r²SCAN+rVV10 relaxations of the surfaces that products leave behind, in our DFT code, with other functionals' single points (59 atoms): 2,454 s on 16 vCPUs (AMD EPYC).", "HSE06 single points in our DFT code, from r²SCAN+rVV10's states (60 atoms): 89 s on one H200.", "basin hopping on the learned potentials PET-MAD-XS and PET-MAD-S (1.6), 7 runs (68 atoms): 703 to 1,535 s each on 16 vCPUs (AMD EPYC, Intel Xeon).", "random changes to structures, with no calculation, 2 runs: 3 to 4 s each on 4 vCPUs (AMD EPYC).", "relaxations with a learned potential, and not DFT, 6 runs (68 atoms): 1 to 18 s each on one shared H100.", "r²SCAN+rVV10 relaxations of a coverage's candidates in our DFT code, with other functionals' single points, 2 runs (68 atoms): 1,058 to 7,362 s each on 16 vCPUs (AMD EPYC, Intel Xeon 6975P-C).", "r²SCAN+rVV10 relaxations of the surfaces that products leave behind, in our DFT code, with other functionals' single points (64 atoms): 3,547 s on 32 vCPUs (AMD EPYC).", "HSE06 single points in our DFT code, from r²SCAN+rVV10's states (68 atoms): 162 s on one H100.", "a look for atoms to remove, on the learned potential PET-MAD-S (1.6): 39 s on 32 vCPUs (AMD EPYC 9755)."]}